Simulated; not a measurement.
{"material": "amorphous Y₀.₆P₀.₄O₁.₉ on 4H-SiC", "family": "amorphous insulators on GaN and silicon carbide", "design": {"channel": "4H-SiC", "host": "Y", "guest": "P", "share": 0.4, "nitrogen": 0}, "what": "one periodic stack of amorphous Y₀.₆P₀.₄O₁.₉ and 4H-SiC(0001), with two interfaces", "formula": "Y19C120H24O73P13Si120", "method": "Quenched from the melt with the learned potential PET-MAD, and partly relaxed in r²SCAN with the channel's inner planes held. The barriers use this stack's line-up, HSE06 edges for the channel, and dielectric-dependent PBE0 edges for the vibrating glass. The channel is two mirrored halves, whose backs are capped with hydrogen and face each other across a gap.", "check_against_measurements": {"summary": "Barriers for holes were compared with 18 photoemission values from three groups, mostly of simple oxides on GaN. A change of insulator within one group's values was 0.63 eV off, against 1.03 eV for predicting no change, but among the metal oxides alone it was hardly better than predicting no change. Barriers for electrons failed the same check (1.6 eV off, no better than no change), and oxynitrides, the interface's own dipole and the other properties are unchecked.", "properties": {"barrier for holes": {"bar": "missed, with an error in a change of 0.63 eV, where 0.5 was allowed and predicting no change gives 1.03", "least_change_taken_as_resolved": "0.65 eV"}}, "failed": {"barrier for electrons": "an error in a change of 1.63 eV, against a bar of 0.50 and 1.60 for predicting no change"}}, "known_limit": "Against 12 measured cases on GaN and SiC, ten of this method's conduction edges were within about 0.8 eV, as often high as low. MgO's was about 3 eV too low, and that of an oxide of Al and Ti 1.5 eV too high. So a change in the barrier for electrons between insulators was no better than predicting none.", "caveats": ["By our own rule, a cell is partly crystallised if its cations' strongest Bragg peak is over half a perfect crystal's. Glassy ones have 0.15 to 0.4 of it, and some lie between.", "The hybrid's gaps of these glasses can miss those of real films by about 2 eV either way. Silica's is 9.9 eV against a measured 8.9 (Afanas'ev and Stesmans, 2000), and MgO's barriers on GaN are 2.3 eV for holes and 0.1 for electrons, against a measured 1.2 and 2.8 (Supardan and colleagues, 2019)."], "quench_ps": 13.8, "partly_crystallised": false, "strongest_bragg_peak_of_the_cations": 0.255, "barriers_ev": {"electrons": 2.079, "holes": 2.246}, "r2scan_gap_at_one_k_point_ev": 0.129, "largest_force_left_ev_angstrom": 0.101, "structure_from_learned_potential": {"lattice_angstrom": [[9.228, 5.328, 0.0], [-9.228, 5.328, 0.0], [0.0, 0.0, 43.9]], "sites_fractional": [["Si", 0.9991, 0.5027, 0.6204], ["Si", 0.1676, 0.8373, 0.6254], ["Si", 0.9978, 0.9988, 0.6261], ["Si", 0.1643, 0.3338, 0.6196], ["Si", 0.3308, 0.665, 0.626], ["Si", 0.3324, 0.1673, 0.6251], ["Si", 0.4931, 0.4948, 0.6235], ["Si", 0.6643, 0.8351, 0.626], ["Si", 0.4996, 0.0044, 0.6257], ["Si", 0.6645, 0.3374, 0.6256], ["Si", 0.8431, 0.673, 0.624], ["Si", 0.8337, 0.1699, 0.6219], ["C", 0.1674, 0.6687, 0.6101], ["C", 0.3342, 0.0024, 0.6101], ["C", 0.1645, 0.1661, 0.6102], ["C", 0.3313, 0.5012, 0.6089], ["C", 0.4975, 0.8341, 0.6112], ["C", 0.4985, 0.3329, 0.6094], ["C", 0.6665, 0.6668, 0.6117], ["C", 0.8316, 0.0013, 0.6107], ["C", 0.6673, 0.1705, 0.6106], ["C", 0.8321, 0.5013, 0.6095], ["C", 0.003, 0.8385, 0.6092], ["C", 0.998, 0.3345, 0.6073], ["Si", 0.1675, 0.6679, 0.567], ["Si", 0.3334, 0.0003, 0.5674], ["Si", 0.1664, 0.1656, 0.567], ["Si", 0.3335, 0.5008, 0.5663], ["Si", 0.4992, 0.8334, 0.5678], ["Si", 0.4998, 0.333, 0.567], ["Si", 0.6668, 0.6669, 0.5678], ["Si", 0.8327, 0.9996, 0.5672], ["Si", 0.6662, 0.1671, 0.5672], ["Si", 0.8325, 0.5002, 0.5667], ["Si", 0.0008, 0.8346, 0.567], ["Si", 0.9992, 0.3332, 0.5653], ["C", 0.1667, 0.5, 0.5527], ["C", 0.3333, 0.8333, 0.5527], ["C", 0.1667, 1.0, 0.5527], ["C", 0.3333, 0.3333, 0.5527], ["C", 0.5, 0.6667, 0.5527], ["C", 0.5, 0.1667, 0.5527], ["C", 0.6667, 0.5, 0.5527], ["C", 0.8333, 0.8333, 0.5527], ["C", 0.6667, 1.0, 0.5527], ["C", 0.8333, 0.3333, 0.5527], ["C", 0.0, 0.6667, 0.5527], ["C", 0.0, 0.1667, 0.5527], ["Si", 0.1667, 0.5, 0.5095], ["Si", 0.3333, 0.8333, 0.5095], ["Si", 0.1667, 1.0, 0.5095], ["Si", 0.3333, 0.3333, 0.5095], ["Si", 0.5, 0.6667, 0.5095], ["Si", 0.5, 0.1667, 0.5095], ["Si", 0.6667, 0.5, 0.5095], ["Si", 0.8333, 0.8333, 0.5095], ["Si", 0.6667, 1.0, 0.5095], ["Si", 0.8333, 0.3333, 0.5095], ["Si", 0.0, 0.6667, 0.5095], ["Si", 0.0, 0.1667, 0.5095], ["C", 0.1667, 0.6667, 0.4952], ["C", 0.3333, 0.0, 0.4952], ["C", 0.1667, 0.1667, 0.4952], ["C", 0.3333, 0.5, 0.4952], ["C", 0.5, 0.8333, 0.4952], ["C", 0.5, 0.3333, 0.4952], ["C", 0.6667, 0.6667, 0.4952], ["C", 0.8333, 0.0, 0.4952], ["C", 0.6667, 0.1667, 0.4952], ["C", 0.8333, 0.5, 0.4952], ["C", 0.0, 0.8333, 0.4952], ["C", 0.0, 0.3333, 0.4952], ["Si", 0.1667, 0.6667, 0.4522], ["Si", 0.3333, 0.0, 0.4522], ["Si", 0.1667, 0.1667, 0.4522], ["Si", 0.3333, 0.5, 0.4522], ["Si", 0.5, 0.8333, 0.4522], ["Si", 0.5, 0.3333, 0.4522], ["Si", 0.6667, 0.6667, 0.4522], ["Si", 0.8333, 0.0, 0.4522], ["Si", 0.6667, 0.1667, 0.4522], ["Si", 0.8333, 0.5, 0.4522], ["Si", 0.0, 0.8333, 0.4522], ["Si", 0.0, 0.3333, 0.4522], ["C", 1.0, 0.5, 0.438], ["C", 0.1667, 0.8333, 0.438], ["C", 0.0, 0.0, 0.438], ["C", 0.1667, 0.3333, 0.438], ["C", 0.3333, 0.6667, 0.438], ["C", 0.3333, 0.1667, 0.438], ["C", 0.5, 0.5, 0.438], ["C", 0.6667, 0.8333, 0.438], ["C", 0.5, 1.0, 0.438], ["C", 0.6667, 0.3333, 0.438], ["C", 0.8333, 0.6667, 0.438], ["C", 0.8333, 0.1667, 0.438], ["Si", 1.0, 0.5, 0.3948], ["Si", 0.1667, 0.8333, 0.3948], ["Si", 0.0, 0.0, 0.3948], ["Si", 0.1667, 0.3333, 0.3948], ["Si", 0.3333, 0.6667, 0.3948], ["Si", 0.3333, 0.1667, 0.3948], ["Si", 0.5, 0.5, 0.3948], ["Si", 0.6667, 0.8333, 0.3948], ["Si", 0.5, 1.0, 0.3948], ["Si", 0.6667, 0.3333, 0.3948], ["Si", 0.8333, 0.6667, 0.3948], ["Si", 0.8333, 0.1667, 0.3948], ["C", 0.1667, 0.6667, 0.3805], ["C", 0.3333, 0.0, 0.3805], ["C", 0.1667, 0.1667, 0.3805], ["C", 0.3333, 0.5, 0.3805], ["C", 0.5, 0.8333, 0.3805], ["C", 0.5, 0.3333, 0.3805], ["C", 0.6667, 0.6667, 0.3805], ["C", 0.8333, 0.0, 0.3805], ["C", 0.6667, 0.1667, 0.3805], ["C", 0.8333, 0.5, 0.3805], ["C", 0.0, 0.8333, 0.3805], ["C", 0.0, 0.3333, 0.3805], ["H", 0.1667, 0.6667, 0.3561], ["H", 0.3333, 0.0, 0.3561], ["H", 0.1667, 0.1667, 0.3561], ["H", 0.3333, 0.5, 0.3561], ["H", 0.5, 0.8333, 0.3561], ["H", 0.5, 0.3333, 0.3561], ["H", 0.6667, 0.6667, 0.3561], ["H", 0.8333, 0.0, 0.3561], ["H", 0.6667, 0.1667, 0.3561], ["H", 0.8333, 0.5, 0.3561], ["H", 0.0, 0.8333, 0.3561], ["H", 0.0, 0.3333, 0.3561], ["Si", 0.0029, 0.5023, 0.9998], ["Si", 0.1697, 0.8356, 0.9988], ["Si", 0.9981, 0.9999, 0.999], ["Si", 0.168, 0.3329, 0.9985], ["Si", 0.3358, 0.6706, 0.9981], ["Si", 0.3328, 0.1688, 0.9964], ["Si", 0.4971, 0.4996, 0.0002], ["Si", 0.6681, 0.8321, 0.9992], ["Si", 0.5048, 0.0069, 0.0002], ["Si", 0.6657, 0.3376, 0.9986], ["Si", 0.8378, 0.6669, 0.9994], ["Si", 0.835, 0.1744, 0.9993], ["C", 0.17, 0.6709, 0.014], ["C", 0.3346, 0.0033, 0.0132], ["C", 0.1674, 0.1667, 0.0134], ["C", 0.3313, 0.5024, 0.0141], ["C", 0.5021, 0.8361, 0.0137], ["C", 0.4974, 0.3325, 0.014], ["C", 0.6689, 0.6674, 0.0144], ["C", 0.8321, 0.0031, 0.0133], ["C", 0.6694, 0.1724, 0.0145], ["C", 0.8346, 0.5001, 0.0143], ["C", 0.0032, 0.8353, 0.0139], ["C", 0.0024, 0.3345, 0.0144], ["Si", 0.1675, 0.6677, 0.0568], ["Si", 0.3332, 0.0009, 0.0565], ["Si", 0.1674, 0.1669, 0.0564], ["Si", 0.3325, 0.5004, 0.0568], ["Si", 0.5002, 0.8334, 0.0567], ["Si", 0.4991, 0.3326, 0.0566], ["Si", 0.6672, 0.6667, 0.0569], ["Si", 0.833, 0.0008, 0.0566], ["Si", 0.6675, 0.1681, 0.0571], ["Si", 0.8331, 0.4997, 0.0569], ["Si", 0.0009, 0.8336, 0.0568], ["Si", 0.0004, 0.3332, 0.0569], ["C", 0.1667, 0.5, 0.0716], ["C", 0.3333, 0.8333, 0.0716], ["C", 0.1667, 1.0, 0.0716], ["C", 0.3333, 0.3333, 0.0716], ["C", 0.5, 0.6667, 0.0716], ["C", 0.5, 0.1667, 0.0716], ["C", 0.6667, 0.5, 0.0716], ["C", 0.8333, 0.8333, 0.0716], ["C", 0.6667, 1.0, 0.0716], ["C", 0.8333, 0.3333, 0.0716], ["C", 0.0, 0.6667, 0.0716], ["C", 0.0, 0.1667, 0.0716], ["Si", 0.1667, 0.5, 0.1147], ["Si", 0.3333, 0.8333, 0.1147], ["Si", 0.1667, 1.0, 0.1147], ["Si", 0.3333, 0.3333, 0.1147], ["Si", 0.5, 0.6667, 0.1147], ["Si", 0.5, 0.1667, 0.1147], ["Si", 0.6667, 0.5, 0.1147], ["Si", 0.8333, 0.8333, 0.1147], ["Si", 0.6667, 1.0, 0.1147], ["Si", 0.8333, 0.3333, 0.1147], ["Si", 0.0, 0.6667, 0.1147], ["Si", 0.0, 0.1667, 0.1147], ["C", 0.1667, 0.6667, 0.1291], ["C", 0.3333, 0.0, 0.1291], ["C", 0.1667, 0.1667, 0.1291], ["C", 0.3333, 0.5, 0.1291], ["C", 0.5, 0.8333, 0.1291], ["C", 0.5, 0.3333, 0.1291], ["C", 0.6667, 0.6667, 0.1291], ["C", 0.8333, 0.0, 0.1291], ["C", 0.6667, 0.1667, 0.1291], ["C", 0.8333, 0.5, 0.1291], ["C", 0.0, 0.8333, 0.1291], ["C", 0.0, 0.3333, 0.1291], ["Si", 0.1667, 0.6667, 0.1721], ["Si", 0.3333, 0.0, 0.1721], ["Si", 0.1667, 0.1667, 0.1721], ["Si", 0.3333, 0.5, 0.1721], ["Si", 0.5, 0.8333, 0.1721], ["Si", 0.5, 0.3333, 0.1721], ["Si", 0.6667, 0.6667, 0.1721], ["Si", 0.8333, 0.0, 0.1721], ["Si", 0.6667, 0.1667, 0.1721], ["Si", 0.8333, 0.5, 0.1721], ["Si", 0.0, 0.8333, 0.1721], ["Si", 0.0, 0.3333, 0.1721], ["C", 1.0, 0.5, 0.1863], ["C", 0.1667, 0.8333, 0.1863], ["C", 0.0, 0.0, 0.1863], ["C", 0.1667, 0.3333, 0.1863], ["C", 0.3333, 0.6667, 0.1863], ["C", 0.3333, 0.1667, 0.1863], ["C", 0.5, 0.5, 0.1863], ["C", 0.6667, 0.8333, 0.1863], ["C", 0.5, 1.0, 0.1863], ["C", 0.6667, 0.3333, 0.1863], ["C", 0.8333, 0.6667, 0.1863], ["C", 0.8333, 0.1667, 0.1863], ["Si", 1.0, 0.5, 0.2294], ["Si", 0.1667, 0.8333, 0.2294], ["Si", 0.0, 0.0, 0.2294], ["Si", 0.1667, 0.3333, 0.2294], ["Si", 0.3333, 0.6667, 0.2294], ["Si", 0.3333, 0.1667, 0.2294], ["Si", 0.5, 0.5, 0.2294], ["Si", 0.6667, 0.8333, 0.2294], ["Si", 0.5, 1.0, 0.2294], ["Si", 0.6667, 0.3333, 0.2294], ["Si", 0.8333, 0.6667, 0.2294], ["Si", 0.8333, 0.1667, 0.2294], ["C", 0.1667, 0.6667, 0.2438], ["C", 0.3333, 0.0, 0.2438], ["C", 0.1667, 0.1667, 0.2438], ["C", 0.3333, 0.5, 0.2438], ["C", 0.5, 0.8333, 0.2438], ["C", 0.5, 0.3333, 0.2438], ["C", 0.6667, 0.6667, 0.2438], ["C", 0.8333, 0.0, 0.2438], ["C", 0.6667, 0.1667, 0.2438], ["C", 0.8333, 0.5, 0.2438], ["C", 0.0, 0.8333, 0.2438], ["C", 0.0, 0.3333, 0.2438], ["H", 0.1667, 0.6667, 0.2682], ["H", 0.3333, 0.0, 0.2682], ["H", 0.1667, 0.1667, 0.2682], ["H", 0.3333, 0.5, 0.2682], ["H", 0.5, 0.8333, 0.2682], ["H", 0.5, 0.3333, 0.2682], ["H", 0.6667, 0.6667, 0.2682], ["H", 0.8333, 0.0, 0.2682], ["H", 0.6667, 0.1667, 0.2682], ["H", 0.8333, 0.5, 0.2682], ["H", 0.0, 0.8333, 0.2682], ["H", 0.0, 0.3333, 0.2682], ["O", 0.813, 0.8003, 0.7153], ["O", 0.3525, 0.5263, 0.9037], ["O", 0.8068, 0.3744, 0.7517], ["Y", 0.674, 0.6298, 0.6851], ["O", 0.0652, 0.0406, 0.722], ["O", 0.8647, 0.6798, 0.6604], ["O", 0.4435, 0.7185, 0.7985], ["O", 0.1793, 0.8375, 0.9609], ["O", 0.8406, 0.8649, 0.7802], ["O", 0.8919, 0.1814, 0.8398], ["O", 0.4521, 0.4955, 0.8562], ["Y", 0.4825, 0.8412, 0.6946], ["O", 0.9698, 0.616, 0.7288], ["O", 0.3321, 0.7639, 0.8567], ["Y", 0.5287, 0.871, 0.9327], ["O", 0.1541, 0.3137, 0.8308], ["P", 0.3516, 0.9835, 0.7479], ["P", 0.0285, 0.341, 0.8351], ["O", 0.3334, 0.1724, 0.6617], ["O", 0.4888, 0.4873, 0.7707], ["O", 0.0387, 0.3648, 0.7048], ["O", 0.3084, 0.981, 0.8411], ["P", 0.7143, 0.0816, 0.8379], ["O", 0.7561, 0.4567, 0.8482], ["Y", 0.8714, 0.0245, 0.7042], ["Y", 0.4897, 0.2016, 0.6944], ["O", 0.334, 0.9294, 0.7145], ["O", 0.3602, 0.9251, 0.9164], ["O", 0.5046, 0.2956, 0.8263], ["Y", 0.6661, 0.6279, 0.9369], ["O", 0.0193, 0.5051, 0.9639], ["O", 0.9837, 0.2382, 0.9149], ["Y", 0.6972, 0.123, 0.7646], ["O", 0.8253, 0.6997, 0.893], ["O", 0.3271, 0.1622, 0.9588], ["Y", 0.9276, 0.5512, 0.8836], ["O", 0.3939, 0.3222, 0.7241], ["O", 0.2879, 0.2319, 0.7792], ["Y", 0.2698, 0.1825, 0.8348], ["O", 0.0767, 0.7373, 0.8485], ["P", 0.2407, 0.8201, 0.8419], ["O", 0.758, 0.7935, 0.8471], ["Y", 0.9186, 0.7825, 0.8152], ["O", 0.6439, 0.7842, 0.8957], ["O", 0.1275, 0.6903, 0.9128], ["O", 0.9959, 0.4776, 0.6587], ["P", 0.8404, 0.2225, 0.9263], ["O", 0.5012, 0.6527, 0.7141], ["O", 0.8695, 0.2033, 0.6617], ["Y", 0.509, 0.7172, 0.8489], ["O", 0.9173, 0.9721, 0.8887], ["O", 0.1401, 0.3426, 0.6579], ["P", 0.1983, 0.8474, 0.9255], ["O", 0.4894, 0.4986, 0.9641], ["O", 0.9872, 0.9955, 0.9628], ["Y", 0.5155, 0.196, 0.928], ["O", 0.2835, 0.2671, 0.8857], ["O", 0.6949, 0.5018, 0.7237], ["O", 0.8126, 0.603, 0.7735], ["O", 0.2385, 0.3952, 0.7473], ["Y", 0.3167, 0.4596, 0.6976], ["P", 0.3332, 0.7472, 0.7835], ["Y", 0.1088, 0.1201, 0.9268], ["O", 0.0802, 0.9989, 0.8154], ["O", 0.229, 0.7623, 0.8061], ["O", 0.5104, 0.0189, 0.6625], ["O", 0.6792, 0.2109, 0.8263], ["O", 0.4861, 0.136, 0.7471], ["O", 0.846, 0.3634, 0.9157], ["P", 0.0057, 0.3497, 0.6717], ["O", 0.1685, 0.3274, 0.9614], ["P", 0.7987, 0.8225, 0.8821], ["P", 0.8219, 0.5251, 0.7447], ["O", 0.8433, 0.6649, 0.963], ["O", 0.1667, 0.8366, 0.6615], ["Y", 0.6654, 0.7002, 0.7556], ["O", 0.4239, 0.9051, 0.7679], ["O", 0.0381, 0.4382, 0.8614], ["O", 0.5181, 0.0216, 0.9635], ["O", 0.9202, 0.1781, 0.7541], ["P", 0.3588, 0.3587, 0.7571], ["P", 0.4045, 0.4295, 0.8886], ["O", 0.66, 0.9913, 0.7237], ["O", 0.0053, 0.4015, 0.8051], ["Y", 0.0493, 0.8457, 0.7011], ["Y", 0.0426, 0.4208, 0.7571], ["O", 0.5726, 0.2279, 0.8767], ["O", 0.6574, 0.3416, 0.6622], ["O", 0.6979, 0.0952, 0.9145], ["O", 0.2442, 0.6486, 0.7582], ["O", 0.987, 0.9935, 0.6625], ["O", 0.6628, 0.8369, 0.6633], ["O", 0.837, 0.1957, 0.9617], ["O", 0.6536, 0.3353, 0.9621], ["Y", 0.1615, 0.4943, 0.9329], ["Y", 0.045, 0.0699, 0.7703], ["O", 0.1353, 0.9333, 0.9117], ["O", 0.6868, 0.0053, 0.8062], ["O", 0.662, 0.8202, 0.9618], ["O", 0.3283, 0.6503, 0.663], ["O", 0.471, 0.4815, 0.6604], ["P", 0.6234, 0.3029, 0.8464], ["O", 0.2082, 0.9486, 0.7603], ["O", 0.53, 0.4309, 0.906], ["O", 0.3418, 0.6803, 0.9605]]}, "structure_after_r2scan": {"lattice_angstrom": [[9.228, 5.328, 0.0], [-9.228, 5.328, 0.0], [0.0, 0.0, 43.9]], "sites_fractional": [["Si", 0.9981, 0.4998, 0.6211], ["Si", 0.1677, 0.8343, 0.6253], ["Si", 0.9975, 0.9955, 0.6257], ["Si", 0.1636, 0.3311, 0.6198], ["Si", 0.3295, 0.6619, 0.6262], ["Si", 0.331, 0.1646, 0.6252], ["Si", 0.4911, 0.4917, 0.6236], ["Si", 0.6646, 0.8325, 0.6264], ["Si", 0.4992, 0.0022, 0.626], ["Si", 0.6632, 0.3358, 0.6258], ["Si", 0.8431, 0.6703, 0.6241], ["Si", 0.8324, 0.1665, 0.6219], ["C", 0.1662, 0.6655, 0.6104], ["C", 0.3338, 0.0001, 0.6102], ["C", 0.1637, 0.1639, 0.6103], ["C", 0.3301, 0.4988, 0.609], ["C", 0.4975, 0.832, 0.6118], ["C", 0.4972, 0.3306, 0.6095], ["C", 0.666, 0.6643, 0.6122], ["C", 0.8311, 0.9986, 0.6108], ["C", 0.6666, 0.1687, 0.611], ["C", 0.8317, 0.4988, 0.6098], ["C", 0.0028, 0.8356, 0.6092], ["C", 0.9972, 0.332, 0.6077], ["Si", 0.1672, 0.6672, 0.5672], ["Si", 0.3335, 0.0, 0.5675], ["Si", 0.1663, 0.1653, 0.567], ["Si", 0.3332, 0.5003, 0.5664], ["Si", 0.4992, 0.833, 0.568], ["Si", 0.4996, 0.3325, 0.567], ["Si", 0.6667, 0.6663, 0.5679], ["Si", 0.8326, 0.9992, 0.5673], ["Si", 0.6661, 0.167, 0.5673], ["Si", 0.8325, 0.4997, 0.5668], ["Si", 0.0009, 0.8341, 0.567], ["Si", 0.9991, 0.3329, 0.5654], ["C", 0.1667, 0.5, 0.5527], ["C", 0.3333, 0.8333, 0.5527], ["C", 0.1667, 1.0, 0.5527], ["C", 0.3333, 0.3333, 0.5527], ["C", 0.5, 0.6667, 0.5527], ["C", 0.5, 0.1667, 0.5527], ["C", 0.6667, 0.5, 0.5527], ["C", 0.8333, 0.8333, 0.5527], ["C", 0.6667, 1.0, 0.5527], ["C", 0.8333, 0.3333, 0.5527], ["C", 0.0, 0.6667, 0.5527], ["C", 0.0, 0.1667, 0.5527], ["Si", 0.1667, 0.5, 0.5095], ["Si", 0.3333, 0.8333, 0.5095], ["Si", 0.1667, 1.0, 0.5095], ["Si", 0.3333, 0.3333, 0.5095], ["Si", 0.5, 0.6667, 0.5095], ["Si", 0.5, 0.1667, 0.5095], ["Si", 0.6667, 0.5, 0.5095], ["Si", 0.8333, 0.8333, 0.5095], ["Si", 0.6667, 1.0, 0.5095], ["Si", 0.8333, 0.3333, 0.5095], ["Si", 0.0, 0.6667, 0.5095], ["Si", 0.0, 0.1667, 0.5095], ["C", 0.1667, 0.6667, 0.4952], ["C", 0.3333, 0.0, 0.4952], ["C", 0.1667, 0.1667, 0.4952], ["C", 0.3333, 0.5, 0.4952], ["C", 0.5, 0.8333, 0.4952], ["C", 0.5, 0.3333, 0.4952], ["C", 0.6667, 0.6667, 0.4952], ["C", 0.8333, 0.0, 0.4952], ["C", 0.6667, 0.1667, 0.4952], ["C", 0.8333, 0.5, 0.4952], ["C", 0.0, 0.8333, 0.4952], ["C", 0.0, 0.3333, 0.4952], ["Si", 0.1667, 0.6667, 0.4522], ["Si", 0.3333, 0.0, 0.4522], ["Si", 0.1667, 0.1667, 0.4522], ["Si", 0.3333, 0.5, 0.4522], ["Si", 0.5, 0.8333, 0.4522], ["Si", 0.5, 0.3333, 0.4522], ["Si", 0.6667, 0.6667, 0.4522], ["Si", 0.8333, 0.0, 0.4522], ["Si", 0.6667, 0.1667, 0.4522], ["Si", 0.8333, 0.5, 0.4522], ["Si", 0.0, 0.8333, 0.4522], ["Si", 0.0, 0.3333, 0.4522], ["C", 1.0, 0.5, 0.438], ["C", 0.1667, 0.8333, 0.438], ["C", 0.0, 0.0, 0.438], ["C", 0.1667, 0.3333, 0.438], ["C", 0.3333, 0.6667, 0.438], ["C", 0.3333, 0.1667, 0.438], ["C", 0.5, 0.5, 0.438], ["C", 0.6667, 0.8333, 0.438], ["C", 0.5, 1.0, 0.438], ["C", 0.6667, 0.3333, 0.438], ["C", 0.8333, 0.6667, 0.438], ["C", 0.8333, 0.1667, 0.438], ["Si", 1.0, 0.5, 0.3948], ["Si", 0.1667, 0.8333, 0.3948], ["Si", 0.0, 0.0, 0.3948], ["Si", 0.1667, 0.3333, 0.3948], ["Si", 0.3333, 0.6667, 0.3948], ["Si", 0.3333, 0.1667, 0.3948], ["Si", 0.5, 0.5, 0.3948], ["Si", 0.6667, 0.8333, 0.3948], ["Si", 0.5, 1.0, 0.3948], ["Si", 0.6667, 0.3333, 0.3948], ["Si", 0.8333, 0.6667, 0.3948], ["Si", 0.8333, 0.1667, 0.3948], ["C", 0.1667, 0.6667, 0.3805], ["C", 0.3333, 0.0, 0.3805], ["C", 0.1667, 0.1667, 0.3805], ["C", 0.3333, 0.5, 0.3805], ["C", 0.5, 0.8333, 0.3805], ["C", 0.5, 0.3333, 0.3805], ["C", 0.6667, 0.6667, 0.3805], ["C", 0.8333, 0.0, 0.3805], ["C", 0.6667, 0.1667, 0.3805], ["C", 0.8333, 0.5, 0.3805], ["C", 0.0, 0.8333, 0.3805], ["C", 0.0, 0.3333, 0.3805], ["H", 0.1667, 0.6667, 0.3561], ["H", 0.3333, 0.0, 0.3561], ["H", 0.1667, 0.1667, 0.3561], ["H", 0.3333, 0.5, 0.3561], ["H", 0.5, 0.8333, 0.3561], ["H", 0.5, 0.3333, 0.3561], ["H", 0.6667, 0.6667, 0.3561], ["H", 0.8333, 0.0, 0.3561], ["H", 0.6667, 0.1667, 0.3561], ["H", 0.8333, 0.5, 0.3561], ["H", 0.0, 0.8333, 0.3561], ["H", 0.0, 0.3333, 0.3561], ["Si", 0.0052, 0.5027, 0.9996], ["Si", 0.1707, 0.8352, 0.9986], ["Si", 0.0001, 0.0009, 0.9987], ["Si", 0.1699, 0.3333, 0.9984], ["Si", 0.3372, 0.6702, 0.9978], ["Si", 0.3345, 0.1685, 0.9962], ["Si", 0.5004, 0.5003, 0.0003], ["Si", 0.6683, 0.8319, 0.9989], ["Si", 0.5059, 0.0053, 0.9997], ["Si", 0.6671, 0.3368, 0.9984], ["Si", 0.8382, 0.6674, 0.9992], ["Si", 0.836, 0.1737, 0.9992], ["C", 0.1697, 0.6693, 0.0142], ["C", 0.3344, 0.001, 0.0133], ["C", 0.1671, 0.1651, 0.0137], ["C", 0.3313, 0.5008, 0.0142], ["C", 0.5012, 0.8337, 0.0139], ["C", 0.4969, 0.3302, 0.0143], ["C", 0.6683, 0.6662, 0.0148], ["C", 0.8315, 0.0015, 0.0133], ["C", 0.6687, 0.1699, 0.0147], ["C", 0.8341, 0.4981, 0.0143], ["C", 0.0029, 0.8336, 0.0138], ["C", 0.0018, 0.3323, 0.0147], ["Si", 0.1681, 0.668, 0.0568], ["Si", 0.3337, 0.001, 0.0565], ["Si", 0.1679, 0.1672, 0.0565], ["Si", 0.3333, 0.5008, 0.0569], ["Si", 0.5005, 0.8336, 0.0567], ["Si", 0.4996, 0.3327, 0.0568], ["Si", 0.6677, 0.6672, 0.0571], ["Si", 0.8333, 0.0009, 0.0566], ["Si", 0.6678, 0.1682, 0.0571], ["Si", 0.8337, 0.5, 0.0569], ["Si", 0.0013, 0.834, 0.0567], ["Si", 0.0009, 0.3336, 0.0571], ["C", 0.1667, 0.5, 0.0716], ["C", 0.3333, 0.8333, 0.0716], ["C", 0.1667, 1.0, 0.0716], ["C", 0.3333, 0.3333, 0.0716], ["C", 0.5, 0.6667, 0.0716], ["C", 0.5, 0.1667, 0.0716], ["C", 0.6667, 0.5, 0.0716], ["C", 0.8333, 0.8333, 0.0716], ["C", 0.6667, 1.0, 0.0716], ["C", 0.8333, 0.3333, 0.0716], ["C", 0.0, 0.6667, 0.0716], ["C", 0.0, 0.1667, 0.0716], ["Si", 0.1667, 0.5, 0.1147], ["Si", 0.3333, 0.8333, 0.1147], ["Si", 0.1667, 1.0, 0.1147], ["Si", 0.3333, 0.3333, 0.1147], ["Si", 0.5, 0.6667, 0.1147], ["Si", 0.5, 0.1667, 0.1147], ["Si", 0.6667, 0.5, 0.1147], ["Si", 0.8333, 0.8333, 0.1147], ["Si", 0.6667, 1.0, 0.1147], ["Si", 0.8333, 0.3333, 0.1147], ["Si", 0.0, 0.6667, 0.1147], ["Si", 0.0, 0.1667, 0.1147], ["C", 0.1667, 0.6667, 0.1291], ["C", 0.3333, 0.0, 0.1291], ["C", 0.1667, 0.1667, 0.1291], ["C", 0.3333, 0.5, 0.1291], ["C", 0.5, 0.8333, 0.1291], ["C", 0.5, 0.3333, 0.1291], ["C", 0.6667, 0.6667, 0.1291], ["C", 0.8333, 0.0, 0.1291], ["C", 0.6667, 0.1667, 0.1291], ["C", 0.8333, 0.5, 0.1291], ["C", 0.0, 0.8333, 0.1291], ["C", 0.0, 0.3333, 0.1291], ["Si", 0.1667, 0.6667, 0.1721], ["Si", 0.3333, 0.0, 0.1721], ["Si", 0.1667, 0.1667, 0.1721], ["Si", 0.3333, 0.5, 0.1721], ["Si", 0.5, 0.8333, 0.1721], ["Si", 0.5, 0.3333, 0.1721], ["Si", 0.6667, 0.6667, 0.1721], ["Si", 0.8333, 0.0, 0.1721], ["Si", 0.6667, 0.1667, 0.1721], ["Si", 0.8333, 0.5, 0.1721], ["Si", 0.0, 0.8333, 0.1721], ["Si", 0.0, 0.3333, 0.1721], ["C", 1.0, 0.5, 0.1863], ["C", 0.1667, 0.8333, 0.1863], ["C", 0.0, 0.0, 0.1863], ["C", 0.1667, 0.3333, 0.1863], ["C", 0.3333, 0.6667, 0.1863], ["C", 0.3333, 0.1667, 0.1863], ["C", 0.5, 0.5, 0.1863], ["C", 0.6667, 0.8333, 0.1863], ["C", 0.5, 1.0, 0.1863], ["C", 0.6667, 0.3333, 0.1863], ["C", 0.8333, 0.6667, 0.1863], ["C", 0.8333, 0.1667, 0.1863], ["Si", 1.0, 0.5, 0.2294], ["Si", 0.1667, 0.8333, 0.2294], ["Si", 0.0, 0.0, 0.2294], ["Si", 0.1667, 0.3333, 0.2294], ["Si", 0.3333, 0.6667, 0.2294], ["Si", 0.3333, 0.1667, 0.2294], ["Si", 0.5, 0.5, 0.2294], ["Si", 0.6667, 0.8333, 0.2294], ["Si", 0.5, 1.0, 0.2294], ["Si", 0.6667, 0.3333, 0.2294], ["Si", 0.8333, 0.6667, 0.2294], ["Si", 0.8333, 0.1667, 0.2294], ["C", 0.1667, 0.6667, 0.2438], ["C", 0.3333, 0.0, 0.2438], ["C", 0.1667, 0.1667, 0.2438], ["C", 0.3333, 0.5, 0.2438], ["C", 0.5, 0.8333, 0.2438], ["C", 0.5, 0.3333, 0.2438], ["C", 0.6667, 0.6667, 0.2438], ["C", 0.8333, 0.0, 0.2438], ["C", 0.6667, 0.1667, 0.2438], ["C", 0.8333, 0.5, 0.2438], ["C", 0.0, 0.8333, 0.2438], ["C", 0.0, 0.3333, 0.2438], ["H", 0.1667, 0.6667, 0.2682], ["H", 0.3333, 0.0, 0.2682], ["H", 0.1667, 0.1667, 0.2682], ["H", 0.3333, 0.5, 0.2682], ["H", 0.5, 0.8333, 0.2682], ["H", 0.5, 0.3333, 0.2682], ["H", 0.6667, 0.6667, 0.2682], ["H", 0.8333, 0.0, 0.2682], ["H", 0.6667, 0.1667, 0.2682], ["H", 0.8333, 0.5, 0.2682], ["H", 0.0, 0.8333, 0.2682], ["H", 0.0, 0.3333, 0.2682], ["O", 0.81, 0.7834, 0.7146], ["O", 0.3582, 0.5147, 0.9078], ["O", 0.7965, 0.3542, 0.754], ["Y", 0.6713, 0.6077, 0.685], ["O", 0.0562, 0.0261, 0.7215], ["O", 0.866, 0.6753, 0.6607], ["O", 0.4379, 0.7017, 0.7966], ["O", 0.1787, 0.8332, 0.9611], ["O", 0.8327, 0.8488, 0.7803], ["O", 0.8877, 0.1752, 0.8388], ["O", 0.4568, 0.5069, 0.8578], ["Y", 0.4819, 0.8313, 0.6939], ["O", 0.9656, 0.5921, 0.7307], ["O", 0.3407, 0.7579, 0.8564], ["Y", 0.529, 0.8655, 0.9307], ["O", 0.1506, 0.2986, 0.8335], ["P", 0.3493, 0.9726, 0.7476], ["P", 0.0299, 0.3334, 0.8359], ["O", 0.3294, 0.1664, 0.6619], ["O", 0.4845, 0.4739, 0.7714], ["O", 0.0304, 0.3494, 0.7052], ["O", 0.3104, 0.971, 0.8411], ["P", 0.7113, 0.075, 0.8398], ["O", 0.7563, 0.4453, 0.8488], ["Y", 0.8625, 0.0055, 0.702], ["Y", 0.4854, 0.1891, 0.6935], ["O", 0.3291, 0.9147, 0.7147], ["O", 0.3595, 0.9211, 0.9169], ["O", 0.5022, 0.2909, 0.828], ["Y", 0.6634, 0.6241, 0.9351], ["O", 0.0204, 0.5, 0.9641], ["O", 0.9829, 0.2331, 0.9159], ["Y", 0.692, 0.1025, 0.7653], ["O", 0.8318, 0.6976, 0.8938], ["O", 0.3288, 0.1598, 0.9591], ["Y", 0.9295, 0.5449, 0.8825], ["O", 0.3909, 0.3118, 0.7243], ["O", 0.2817, 0.2203, 0.7792], ["Y", 0.2652, 0.168, 0.8333], ["O", 0.0827, 0.7274, 0.8495], ["P", 0.2456, 0.8104, 0.8414], ["O", 0.77, 0.7907, 0.8471], ["Y", 0.9198, 0.7674, 0.8136], ["O", 0.6519, 0.7835, 0.8955], ["O", 0.1279, 0.6842, 0.9137], ["O", 0.9936, 0.4708, 0.6597], ["P", 0.8404, 0.2198, 0.9265], ["O", 0.5006, 0.6418, 0.7141], ["O", 0.8662, 0.1956, 0.662], ["Y", 0.5274, 0.7291, 0.8438], ["O", 0.9227, 0.9695, 0.8894], ["O", 0.1378, 0.3368, 0.6585], ["P", 0.1976, 0.8418, 0.9255], ["O", 0.4928, 0.495, 0.9645], ["O", 0.9914, 0.9984, 0.9627], ["Y", 0.5158, 0.1907, 0.927], ["O", 0.2901, 0.2646, 0.8855], ["O", 0.6916, 0.4876, 0.7251], ["O", 0.81, 0.5864, 0.7746], ["O", 0.2357, 0.3862, 0.7475], ["Y", 0.3138, 0.4513, 0.6976], ["P", 0.3287, 0.734, 0.7822], ["Y", 0.1098, 0.1165, 0.925], ["O", 0.077, 0.9843, 0.8148], ["O", 0.2284, 0.7492, 0.8061], ["O", 0.5098, 0.0157, 0.6632], ["O", 0.673, 0.1987, 0.8262], ["O", 0.4849, 0.1239, 0.7466], ["O", 0.847, 0.3609, 0.9166], ["P", 0.0021, 0.3413, 0.6719], ["O", 0.1692, 0.3268, 0.9618], ["P", 0.8059, 0.8198, 0.8819], ["P", 0.8167, 0.5058, 0.746], ["O", 0.8372, 0.6621, 0.9631], ["O", 0.1694, 0.8317, 0.6615], ["Y", 0.6625, 0.6823, 0.7545], ["O", 0.4211, 0.8933, 0.7679], ["O", 0.0365, 0.4246, 0.8634], ["O", 0.5191, 0.0143, 0.9634], ["O", 0.9162, 0.1672, 0.7575], ["P", 0.3545, 0.3477, 0.757], ["P", 0.4095, 0.4274, 0.8887], ["O", 0.6587, 0.9749, 0.7244], ["O", 0.0168, 0.4033, 0.8065], ["Y", 0.0433, 0.8353, 0.6991], ["Y", 0.0361, 0.4081, 0.7572], ["O", 0.5745, 0.2179, 0.8771], ["O", 0.6545, 0.3435, 0.6627], ["O", 0.6977, 0.0919, 0.9156], ["O", 0.2367, 0.6371, 0.7573], ["O", 0.9866, 0.985, 0.6623], ["O", 0.6654, 0.8348, 0.6639], ["O", 0.8367, 0.194, 0.9622], ["O", 0.6518, 0.3296, 0.9622], ["Y", 0.1611, 0.489, 0.9316], ["Y", 0.0393, 0.055, 0.7696], ["O", 0.1336, 0.9272, 0.9124], ["O", 0.6701, 0.9799, 0.8102], ["O", 0.6584, 0.8162, 0.9619], ["O", 0.327, 0.6451, 0.6633], ["O", 0.4669, 0.4757, 0.6605], ["P", 0.6219, 0.293, 0.8465], ["O", 0.2093, 0.9415, 0.7611], ["O", 0.5366, 0.4255, 0.9054], ["O", 0.3411, 0.6763, 0.9606]]}, "definitions": "The barrier for holes is the channel's valence edge less the insulator's, and that for electrons is the insulator's conduction edge less the channel's. By our own rule, the glass's valence edge passes over one filled level for every 20 anions, which in oxides usually puts it 0.2 to 0.7 eV under the highest, and with nitrogen can put it further. Its conduction edge passes over up to as many empty levels that are spread over fewer than ten atoms.", "run_times": ["r²SCAN and HSE06 on the channel's crystal (8 atoms): 8 s on 16 vCPUs (Intel Xeon).", "melt, quench and vibrations of the glass with PET-MAD, 6 runs (104 atoms): 1,890 to 2,633 s each on 4 vCPUs (AMD EPYC).", "r²SCAN relaxation of the glass in the DFT code, 6 runs (104 atoms): 141 to 347 s each on 16 vCPUs (AMD EPYC, Intel Xeon).", "levels of the glass in the DFT code, once with HSE06 and twice with dielectric-dependent PBE0, 6 runs (104 atoms): 183 to 404 s each on 16 vCPUs (AMD EPYC, Intel Xeon).", "melt and quench of the insulator on the channel with PET-MAD, 10 runs (273 atoms): 1,153 to 1,416 s each on 16 vCPUs (AMD EPYC).", "r²SCAN relaxation of the stack in the DFT code, 10 runs (369 atoms): 202 to 461 s each on 16 vCPUs (AMD EPYC, Intel Xeon)."]}